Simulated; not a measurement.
{"formula": "CuAu3In", "space_group": "Pmmn", "property": "optical response and colour of a metal", "method": {"name": "r²SCAN", "program": "dft", "known_error": "In our tests on 21 metals, its reflectance near 633 nm missed the measured one by 4 percentage points in the median, but by 19 to 28 in copper, TiN and AuAl₂, and in an earlier test by 38 in VN."}, "notes": ["The spectrum is that of independent particles, without local fields or spin–orbit coupling. The free electrons' damping isn't calculated, but taken as 0.1 eV. The transitions between bands are smeared by 0.1 eV, and their lifetimes, which would smooth peaks and dips, are left out.", "A reflectance is a flat surface's at normal incidence, and the colour is that of its mirror reflection in daylight. They and ε are means over polarisations. The film is free-standing and has that mean ε, and the sunlight is AM1.5G. The sphere is far smaller than the wavelength, and a value for a range is a mean over photon energy.", "r²SCAN puts the filled d bands of Cu and Au too high, so any transitions from them begin too low, in a true metal by some tenths of an eV.", "The lowest plasmon is taken as the first energy at which ε₁ rises through zero with an ε₂ under 2, or under 5 if that zero is sharp."], "structure": {"origin_choice": 2, "cell": {"a": 4.198, "b": 5.518, "c": 7.929}, "sites": [["Cu", "2a", 0.25, 0.25, 0.1256], ["Au", "2b", 0.25, 0.75, 0.0672], ["Au", "4e", 0.25, 0.5004, 0.7421], ["In", "2b", 0.25, 0.75, 0.4358]], "relaxed_in": "r²SCAN", "starting_structure": "a calculated one from the Alexandria database"}, "values": {"unscreened_plasma_energy_of_free_electrons_eV": 5.95, "least_unscreened_plasma_energy_over_polarisations_eV": 5.41, "polarisation_of_plasmon_and_onset": "along a", "lowest_plasmon_eV": null, "interband_onset_eV": null, "reflectance_percent": {"450 nm": 58, "550 nm": 60, "633 nm": 75, "650 nm": 77}, "permittivity_at_633_nm": {"ε1": -13, "ε2": 8.4}, "interband_ε2": {"0.5 eV": 155, "0.75 eV": 69, "1 eV": 36, "1.25 eV": 23, "1.5 eV": 13, "2 eV": 7.8, "3 eV": 8.3, "5 eV": 4.7}, "plasmonic_quality_−ε1/ε2_at_633_nm": 1.5, "colour_CIELAB": {"L*": 83, "a*": 9, "b*": 5, "C*": 10}, "sunlight_absorbed_by_an_opaque_piece_percent": 24, "daylight_through_a_10_nm_film_percent": 39, "width_of_hyperbolic_range_eV": 0.0, "absorption_of_a_small_sphere_in_water_um2_per_um3": {"400 to 700 nm": 24, "700 to 1350 nm": 2.3}, "mean_interband_ε2_from_800_to_2500_nm": 49}, "ground_state": {"method": "r²SCAN", "program": "dft", "energy_above_hull_meV_per_atom": 52, "magnetic_order": "none"}, "notes_on_the_results": {"notes": ["The free electrons' plasma energy is 5.95 eV (6.3 along a, 5.4 along b and 6.1 along c). The plasmon is given for light polarised along a, where the crystal conducts best. That polarisation's ε₁ first rises through zero at 5.88 eV, but with an ε₂ of 4.0 that is too damped to count as a plasmon. With such a loss a zero counts only if its width is under a fifth of its energy, and this one's width is more than that energy. That polarisation has no plasmon up to 22 eV.", "Up to 8 eV, the mean ε₂ of the transitions between bands has a local peak of 11 at 2.6 eV. For light polarised along a, the ε₂ of the transitions between bands is already over 1 at 0.3 eV, the lowest energy that is looked at, so no onset is given.", "At 633 nm, depending on the polarisation, it reflects 75% along a, 71% along b and 80% along c, a contrast of 9 points.", "The absorption of a small sphere of it in water has no strong, clear peak between 0.5 and 5 eV, but rises to 93 μm² per μm³ by 5 eV. The sphere's plasmon needs ε₁ near −3.5 and a small ε₂.", "From 6.58 eV to 7.65 eV, ε₁ is negative for one polarisation and positive for another, and that is the widest of several such stretches. But to count as hyperbolic it has to be larger in size than ε₂ in both, and no such range is 0.05 eV wide. Within that stretch it comes nearest at 7.00 eV, where ε is 0.21 + 3.7i along a, −0.40 + 3.6i along b and −0.13 + 3.2i along c.", "The remaining notes are on the crystal's structure and ground state.", "Another structure of this formula, one from Alexandria in space group P2_1/c, lies 22 meV per atom below the crystal."]}, "run_times": {"this_property": ["r²SCAN single point with independent-particle optics (10 atoms, 320 k-points, 160-point k-mesh for the optics, 146 bands, k·p interpolation between the k-points): 3.2 min on 4 vCPUs (Intel Xeon)."]}}